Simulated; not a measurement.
{"property": "core-level binding energies and their shifts (XPS)", "surface": "Si(100)-(2×1), with one NH₂ and one H on each dimer, and every NH₂ on the same side of the row", "species": "What this step leaves on the surface.", "step": "First ligand exchange, on Si(100)-(2×1), with one NH₂ and one H on each dimer, and every NH₂ on the same side of the row: SiH₂Cl₂ binds at N–H and loses Cl as HCl", "equation": "N–H* + SiH₂Cl₂ → N–SiH₂Cl* + HCl", "notation": "A star marks what is bound to the surface.", "molecules": ["SiH₂Cl₂, dichlorosilane (DCS)", "HCl, hydrogen chloride"], "structure_from": "r²SCAN+rVV10 in our DFT code relaxed it, after a search with a learned potential. In that functional the step's energy is +0.06 eV, where a negative one is downhill. That doesn't show that the step occurs, and the product may have lower forms.", "series": ["Core levels after a step on several surfaces: SiH₂Cl₂ binds at X–H and loses Cl as HCl, changing the surface", "Core levels after a step on Si(100)-(2×1), with one NH₂ and one H on each dimer, and every NH₂ on the same side of the row: SiH₂L₂ binds at N–H and loses L as HL, changing the ligand L", "Core levels after a step on Si(100)-(2×1), with one NH₂ and one H on each dimer, and every NH₂ on the same side of the row: a precursor of Si binds at N–H and loses Cl as HCl, changing the rest of the precursor"], "slab": "The slab was cut from the bulk crystal, with 7 atomic layers and an H-capped back. The lowest 2 layers and their H are held. The top's arrangement is the lowest in DFT of several that annealing with the learned potential PET-MAD-S proposed. Here its cell has 57 Si, 4 N, 29 H and Cl in all, on 1.18 nm², which makes 0.85 of the added species per nm².", "definition": "A binding energy is the energy that takes one electron out of that atom's core shell, with the other electrons relaxed and the nuclei held, as in the main line of an X-ray photoelectron spectrum (XPS). It counts from the clean face's vacuum level, with the substrate's own lines held where they are on the clean face, as spectra are aligned in practice. A measured spectrum counts from the sample's Fermi level, and so lies several eV lower, so it's the distances between the lines here, the substrate's included, that compare with one. A shift is this line less the other, so that a positive one is a higher binding energy. Its initial-state part is the change in the depth of the shell's Kohn–Sham level without a hole, and its final-state part is the rest, which is negative where the hole is better screened. Satellites, multiplets and vibrations are left out.", "method": "Plane-wave PAW DFT in VASP 6.6.1, in r²SCAN, HSE06 and PBEsol, all on that one structure, with a cutoff of 450 eV, real-space projectors, Gaussian smearing of 0.05 eV, a shifted 2×2 mesh, and the Coulomb kernel cut off across the vacuum. The PAW files are Si_GW, N_GW, H and Cl_GW. Each energy is the difference of two self-consistent total energies, with and without the hole (ΔSCF). The hole is spherical and has no spin, and the rest of the core is frozen. The runs have no spin. The electron leaves the slab. Our own classical correction turns the thin slab, with a hole in every cell, into a thick solid with one hole. It treats the hole as a charge in a layered dielectric (after Komsa and Pasquarello, Phys. Rev. Lett. 110, 095505, 2013), whose permittivity is the slab's own answer to a field in r²SCAN. With a hole the bands' fillings are held, with few or no empty bands, so VASP's warnings of too few bands and of their order are expected. The energy is minimised until a step gains under 3 meV, or for at most 16 steps (twice, if those still gain over 30), in PBEsol from the ground state's orbitals, and then in each other functional from the last one's. That aims at the state which grows out of the ground state, though where the hole pulls an empty level down, electrons can drift into it. HSE06 took one point of that mesh, plus r²SCAN's change from there to the whole mesh. Charges are Bader's, from critic2, and count the hole's own. They're only a rough guide to a shift, since a hole makes its atom's basin swell, and the border between two atoms of one element moves easily. So a species' gain of Bader electrons overstates what the hole draws from the slab, most of all where its atom is bonded to the surface. A bond here is a distance within about 0.4 Å of the sum of two covalent radii. For H that is 0.3 Å, so a line's fragment may be named without an H that bridges to the surface.", "scale": "The calculation gives only differences, so each functional is made to match one measured line of each element, which no shift depends on: Si 2p3/2 at 107.1 eV in SiH4 gas (our estimate from the 107.3 eV that Ozaki et al., 2016 give for Si 2p, which we take for the doublet's centre); Cl 2p3/2 at 207.39 eV in HCl gas (as given by Beach, 1985); N 1s at 405.52 eV in NH3 gas (as given by Jana and Herbert, 2023).", "known_errors": "Our lab check was on bare and ended faces of Si, Ge, diamond and SiC, small organic molecules on Si and Ge, and bare III–V faces. r²SCAN missed 31 measured shifts between two lines of one element in one sample by 0.12 eV on average, or 25% of their mean size (HSE06 by 0.12 eV and PBEsol by 0.14 eV), and by 0.6 at most, and had the right sign in 24 of the 25 of 0.2 eV or more. It missed 6 distances between lines of unlike elements by 0.17 eV on average, or 0.06% (HSE06 by 0.16 eV and PBEsol by 0.24 eV), and by 0.3 at most. In a change of those from one species or surface to another it missed by 0.23 eV, or 25% of the changes' mean size. That met our own marks. It had no case like this one, with such a species on this sort of substrate, so these values' errors may be larger. On the molecules by which we chose the PAW files, r²SCAN's shifts differed on average from those of all-electron PySCF, whose whole core relaxes, by 0.18 eV for Si (7%; 6 molecules; 0.11 eV in the final-state part alone), 0.09 eV for Cl (3%; 7 molecules; 0.03 eV in the final-state part alone) and 0.04 eV for N (1%; 8 molecules; 0.02 eV in the final-state part alone). In tests on a few insulators and semiconductors, a line moved by 0.03 eV on average and 0.16 at most with the holes twice as far apart, at the same coverage (21 holes, in PBEsol); by 0.03 eV on average and 0.10 at most with a thicker slab (9 holes, in PBEsol); by 0.01 eV on average and 0.08 at most with a finer k-mesh (15 holes, in PBEsol); by 0.03 eV on average and 0.13 at most with a cutoff of 600 eV and exact projectors (9 holes, in r²SCAN). No shift of a surface species from a free molecule was checked against measurements, and such a one also has the error of the face's vacuum level. The lines are for this coverage, and include the field of the species in the other cells. In three PBEsol tests outside metals, a quarter of the coverage moved a line by 0.14 to 0.37 eV, or 14 to 27% of the species' change to the vacuum level. A line also depends on its structure: bonds 0.02 Å shorter moved one molecule's Hf 4f by 0.22 eV.", "substrate": {"about": "Its own lines are of a hole on one atom near the clean slab's middle, which is only 6 Å under its outermost atoms, moved by their initial-state shifts to the mean of that element's atoms there.", "binding_energy_eV": {"Si 2p3/2": {"r²SCAN": 103.25, "HSE06": 103.36, "PBEsol": 103.39}}, "standard_deviation_of_those_atoms'_levels_in_r²SCAN_eV": {"Si": 0.16}, "electronic_permittivity_in_the_slab's_middle_in_r²SCAN": 11.1, "change_of_the_vacuum_level_from_the_clean_face's_in_r²SCAN_eV": 0.35}, "lines": [{"line": "Si 2p3/2", "atom": "Si1", "which_is": "Si in ClH2Si, bonded to 2 H and Cl, and to N of the surface", "atoms_like_it_with_itself": 1, "bond_lengths_ang": {"H": [1.48, 1.48], "Cl": [2.08], "surface N": [1.69]}, "height_over_the_clean_face's_outermost_heavy_atom_ang": 0.9, "binding_energy_eV": {"r²SCAN": 105.98, "HSE06": 106.04, "PBEsol": 105.83}, "shifts": [{"from": "the substrate's own line", "eV": {"r²SCAN": 2.73, "HSE06": 2.68, "PBEsol": 2.44}, "initial-state_part_in_r²SCAN_eV": 1.04, "final-state_part_in_r²SCAN_eV": 1.69}, {"from": "free SiH2Cl2's Si bonded to 2 H and 2 Cl", "eV": {"r²SCAN": -2.87, "HSE06": -2.85, "PBEsol": -2.91}, "initial-state_part_in_r²SCAN_eV": -1.24, "final-state_part_in_r²SCAN_eV": -1.63}], "in_r²SCAN": {"bader_charge_without_and_with_the_hole_e": [2.8, 2.25], "species'_gain_of_bader_electrons_with_the_hole": 0.4, "correction_for_the_hole's_images_already_included_eV": 2.95}}, {"line": "Cl 2p3/2", "atom": "Cl2", "which_is": "Cl in ClH2Si, bonded to Si", "atoms_like_it_with_itself": 1, "bond_lengths_ang": {"Si": [2.08]}, "hydrogen_bonds": ["accepted from N, 2.52 Å from the H"], "height_over_the_clean_face's_outermost_heavy_atom_ang": 2.3, "binding_energy_eV": {"r²SCAN": 204.22, "HSE06": 204.21, "PBEsol": 204.16}, "shifts": [{"from": "free SiH2Cl2's Cl bonded to Si", "eV": {"r²SCAN": -2.24, "HSE06": -2.23, "PBEsol": -2.29}, "initial-state_part_in_r²SCAN_eV": -0.75, "final-state_part_in_r²SCAN_eV": -1.49}], "in_r²SCAN": {"bader_charge_without_and_with_the_hole_e": [-0.78, 0.01], "species'_gain_of_bader_electrons_with_the_hole": 0.18, "correction_for_the_hole's_images_already_included_eV": 3.18}}, {"line": "N 1s", "atom": "N3", "which_is": "surface N bonded to H and Si, and to Si of the species", "atoms_like_it_with_itself": 1, "bond_lengths_ang": {"H": [1.02], "Si": [1.75], "species Si": [1.69]}, "hydrogen_bonds": ["donated to N, 2.33 Å from the H"], "height_over_the_clean_face's_outermost_heavy_atom_ang": -0.1, "binding_energy_eV": {"r²SCAN": 402.05, "HSE06": 402.07, "PBEsol": 402.09}, "in_r²SCAN": {"bader_charge_without_and_with_the_hole_e": [-1.98, -1.59], "correction_for_the_hole's_images_already_included_eV": 2.75}}], "agreement_of_the_functionals": {"shifts_whose_sign_they_agree_on": 3, "shifts_whose_sign_they_disagree_on": 0, "their_mean_span": "0.14 eV, or 5% of the shifts' mean size"}, "clean_face's_top_atoms'_binding_energies_in_r²SCAN_eV": ["N bonded to 2 H and Si, 0.0 Å deep: 402.50", "Si bonded to N and 3 Si, 1.7 Å deep: 103.94", "Si bonded to H and 3 Si, 1.7 Å deep: 103.53", "Si bonded to 4 Si, 2.9 Å deep: 103.11"], "structure": {"about": "In Å, with z along the outward normal. The atoms with lines are numbered, and the rest of the species and the slab's nearest atoms follow.", "cell_ang": [[10.872, 0.0, 0.0], [0.0, 10.872, 0.0], [0.0, 0.0, 23.0]], "atoms": ["Si1 0.00 0.00 0.00", "Cl2 1.52 -0.16 1.41", "N3 -0.09 -1.34 -1.03", "H -1.24 0.13 0.80", "H 0.31 1.21 -0.79", "H -0.65 -2.13 -0.70", "Si 0.61 -1.67 -2.60", "H 3.08 1.00 -0.19", "H 2.74 2.50 -0.78", "H -2.70 1.69 -1.20", "N 3.30 1.67 -0.92", "H 0.03 -6.44 -1.20", "N -2.29 -3.77 -0.96", "Si -1.11 -2.61 -3.90", "H -2.97 -3.02 -0.88", "Si 1.60 0.15 -3.74", "Si 2.35 -3.36 -2.60"]}, "run_times": ["the ground state of a slab in VASP, in PBEsol and then r²SCAN, with its answer to a field (91 atoms): 342 s on 16 vCPUs (Intel Xeon).", "the ground state of a slab in VASP, in PBEsol and then r²SCAN and then HSE06 (91 atoms): 583 s on 16 vCPUs (AMD EPYC).", "a core hole of a slab in VASP, in PBEsol and then r²SCAN, 3 runs (91 atoms): 201 to 228 s each on 16 vCPUs (AMD EPYC, Intel Xeon).", "a core hole of a slab in VASP, in PBEsol and then r²SCAN and then HSE06, 3 runs (91 atoms): 245 to 336 s each on 16 vCPUs (AMD EPYC, Intel Xeon)."]}